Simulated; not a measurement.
{"formula": "PbGaF5", "space_group": "I4/m", "property": "refractive index and optical absorption", "method": {"name": "r²SCAN with spin–orbit coupling, by independent particles, with the shift that would give HSE06's gap without the coupling, and without excitons, local fields or phonons", "program": "dft", "known_error": "In our tests it missed 15 measured gaps of compounds of Tl, Pb or Bi by 0.4 eV on average, mostly too low, and eight refractive indices were 4% too high."}, "notes": ["Each transition is smeared by 0.1 eV, which limits how well an onset is placed.", "In our tests on five halides of Tl or Pb, HSE06's gap with the coupling was 0.4 to 1.0 eV narrower than the measured one.", "The remaining notes are on the crystal's structure and ground state.", "Without spin–orbit coupling, the gap in r²SCAN of a halide of Tl or Pb is typically about 10% too narrow.", "With spin–orbit coupling a gap in r²SCAN is usually too narrow, so it needn't be nearer the real one than the gap without."], "caution": "The crystal's structure or ground state is in some doubt; see the notes after the results.", "values": {"refractive_index_at_long_wavelengths": 1.66, "electronic_permittivity": 2.74, "refractive_index_at_589_nm": 1.68, "refractive_index_at_589_nm_by_polarisation": {"across c": 1.67, "along c": 1.69}, "birefringence_at_long_wavelengths": 0.015, "birefringence_at_589_nm": 0.016, "abbe_number": 44, "onset_of_direct_absorption_at_1_per_μm_eV": 6.16, "onset_above_band_gap_eV": 0.19, "onset_of_direct_absorption_at_10_per_μm_eV": 6.42, "direct_absorption_at_589_nm_per_μm": 0, "efficiency_of_an_ideal_solar_cell_0.5_μm_thick_by_direct_absorption_percent": 0.0}, "structure": {"cell": {"a": 14.483, "c": 7.401}, "sites": [["Pb", "8h", 0.0485, 0.2249, 0], ["Pb", "8h", 0.2598, 0.429, 0], ["Ga", "4c", 0, 0.5, 0], ["Ga", "4e", 0, 0, 0.2518], ["Ga", "8h", 0.1839, 0.6658, 0], ["F", "2a", 0, 0, 0], ["F", "2b", 0, 0, 0.5], ["F", "4d", 0, 0.5, 0.25], ["F", "8h", 0.0633, 0.3852, 0], ["F", "8h", 0.12, 0.5471, 0], ["F", "8h", 0.2278, 0.2583, 0], ["F", "16i", 0.0451, 0.8787, 0.2465], ["F", "16i", 0.0974, 0.7078, 0.1729], ["F", "16i", 0.1063, 0.2423, 0.3249]], "relaxed_in": "r²SCAN", "starting_structure": "a calculated one from the Materials Cloud three-dimensional crystals database, as copied in the data set Massive Atomic Diversity"}, "ground_state": {"method": "r²SCAN", "program": "dft", "energy_above_hull_meV_per_atom": 11, "magnetic_order": "none"}, "notes_on_the_results": {"notes": ["Every transition is moved up by 0.97 eV, which without the coupling would make the least direct gap 6.58 eV, as in HSE06. The coupling narrows r²SCAN's least direct gap by 0.43 eV, to 5.18 eV, which the shift makes 6.15 eV. It narrows r²SCAN's band gap by 0.40 eV, and the same change turns the 6.37 eV in HSE06 into 5.97 eV.", "The polarisations' onsets lie close together: their spread, from where one reaches 1 per μm to where all do, is 0.03 eV.", "Up to 13 eV, the mean ε₂, smoothed by 0.1 eV, has peaks of 3.9 at 6.8 eV, 3.1 at 8.5 eV and 3.1 at 9.2 eV.", "Without the coupling, by the same functional and shift, absorption would reach 1 per μm at 6.69 eV, which is 0.32 eV above its band gap of 6.37 eV; the spread between polarisations would be 0.18 eV; the index at 589 nm would be 1.66; the Abbe number would be 49.8; a film's efficiency would be 0.0%.", "The remaining notes are on the crystal's structure and ground state.", "The crystal lies 11 meV per atom above another structure of this formula, one built by analogy with a form of BaGaF₅, in space group P2_12_12_1.", "The ground state's band edges weren't searched for again with spin–orbit coupling, so its gap with that may be too wide."]}, "run_times": {"this_property": ["r²SCAN single point (56 atoms, 48 k-points): 17 s on 16 vCPUs (Intel Xeon).", "HSE06 single point with band energies (56 atoms, 3×3×3 k-mesh, bands at 1 k-point): 85 s on 32 vCPUs (Intel Xeon).", "r²SCAN+SOC single point with band energies (56 atoms, 3×3×3 k-mesh, with a search for the band edges over many further k-points): 36 s on 16 vCPUs (AMD EPYC).", "r²SCAN+SOC single point with independent-particle optics (56 atoms, 45 k-points, 360-point k-mesh for the optics, 850 bands): 20 min on 16 vCPUs (AMD EPYC).", "r²SCAN single point with independent-particle optics, 2 runs (56 atoms, 425 bands): 57 s (24 k-points, k·p interpolation between the k-points) and 1.9 min (45 k-points, 360-point k-mesh for the optics) on 16 vCPUs (AMD EPYC).", "Together these used 7.1 vCPU-hours."]}}